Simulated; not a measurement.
{"formula": "LuNi2Si2", "space_group": "I4/mmm", "property": "Bader charges", "method": {"name": "r²SCAN, with Bader's analysis of the density", "program": "our DFT code", "known_error": "In our tests on over 100 crystals, our DFT code's and VASP's mean charges of an element differed by 0.01 e in the median, and by about 0.3 e at most, in perchlorates, where our DFT code's match a calculation with all the electrons."}, "notes": ["A Bader charge is not an oxidation state: in a salt it's usually smaller, and in an alloy it also counts how the atoms share the space.", "Our own script averages the atoms' charges, and gives any maximum of the density on a bond between two like atoms of a non-metal or metalloid to those atoms.", "Electrons between the atoms, as in an electride, count as an atom's unless the density has a maximum there."], "values": {"mean_charges_e": {"Lu": 1.71, "Ni": -0.64, "Si": -0.22}, "mean_basin_volumes_Å3": {"Lu": 13.8, "Ni": 13.7, "Si": 15.1}}, "structure": {"cell": {"a": 3.884, "c": 9.451}, "sites": [["Lu", "2a", 0, 0, 0], ["Ni", "4d", 0, 0.5, 0.25], ["Si", "4e", 0, 0, 0.3747]], "relaxed_in": "r²SCAN", "starting_structure": "a calculated one from the Materials Project"}, "ground_state": {"method": "r²SCAN", "program": "our DFT code", "energy_above_hull_meV_per_atom": 0, "magnetic_order": "none"}, "run_times": {"this_property": ["Our DFT code, r²SCAN single point with Bader charges (5 atoms, 1,200 k-points): 18 s on 4 vCPUs (AMD EPYC)."]}}